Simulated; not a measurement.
{"formula": "CuInMo2O8", "space_group": "C2/c", "property": "effective masses", "method": {"name": "r²SCAN without spin–orbit coupling or phonons, as the bare bands' conductivity masses, averaged over each edge's carriers at 300 K", "program": "The DFT code and BoltzTraP2 26.3.1"}, "notes": ["A carrier's mass is the harmonic mean over directions.", "The distance to the next band is the least at one k-point, among the states within 0.1 eV of the edge.", "Coordinates of k are in the reciprocal axes of the conventional cell.", "The remaining notes are on the crystal's structure and ground state.", "r²SCAN puts Cu's and Ag's filled d levels too high, so such a compound's gap is typically 0.8 to 1.5 eV too narrow, and can close."], "caution": "Some of these results are doubtful; see the notes after them.", "values": {"electron_mass_mₑ": 1.8, "electron_masses_by_direction_mₑ": {"along b": 1.4, "at 38° from the normal to the bc plane": 1.4, "at 38° from c": 4.7}, "electron_density_of_states_mass_mₑ": 3.6, "effective_density_of_conduction_states_at_300_K_per_cm3": 1.7e+20, "conduction_bottom_at": "near k = (0.01, 1, 0.16)", "distance_to_the_next_conduction_band_eV": 0.28, "hole_mass_mₑ": 2.9, "hole_masses_by_direction_mₑ": {"at 4° from the normal to the bc plane": 1.4, "at 4° from c": 5.1, "along b": 8.3}, "hole_density_of_states_mass_mₑ": 5.4, "effective_density_of_valence_states_at_300_K_per_cm3": 3.2e+20, "valence_top_at": "near k = (0.67, 0, −0.5)", "distance_to_the_next_valence_band_eV": 0.11}, "structure": {"cell": {"a": 9.552, "b": 11.612, "c": 4.94, "beta": 91.05}, "sites": [["Cu", "4e", 0, 0.1559, 0.25], ["In", "4e", 0, 0.6571, 0.25], ["Mo", "8f", 0.2398, 0.0915, 0.7515], ["O", "8f", 0.1175, 0.1883, 0.5927], ["O", "8f", 0.1299, 0.3152, 0.1018], ["O", "8f", 0.1456, 0.4489, 0.5556], ["O", "8f", 0.1397, 0.0518, 0.0567]], "relaxed_in": "r²SCAN", "starting_structure": "a measured one from the Crystallography Open Database"}, "ground_state": {"method": "r²SCAN", "program": "dft", "energy_above_hull_meV_per_atom": 0, "magnetic_order": "none"}, "notes_on_the_results": {"notes": ["The gap of these bands, 0.54 eV, is well under HSE06's with spin–orbit coupling, 1.19, so their edges may be other states than the real ones, or have other shapes."], "on_the_method": {"known_error": "These bands' gap is far from HSE06's, which our tests don't cover, and a light band's mass can then be off by a factor of two or more."}}, "run_times": {"this_property": ["r²SCAN single point with band energies, 6 runs (24 atoms, 80 k-points): from 7 s (bands at 2 k-points) to 34 s (bands at 320 k-points) on 16 vCPUs (AMD EPYC), summing to 2.0 min.", "BoltzTraP2, band interpolation and Boltzmann transport (24 atoms, 7 bands, 592 irreducible k-points): 8 s on 4 vCPUs (AMD EPYC).", "Together these used 33 vCPU-minutes."]}}